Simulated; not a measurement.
{"formula": "Sr3GaSn2", "space_group": "Pnma", "property": "orbital make-up of the electronic states", "method": {"name": "r²SCAN, with Löwdin's projections of the states", "program": "our DFT code", "known_error": "In our tests on 61 crystals, our DFT code and VASP agreed within 0.05 eV on a centre and 1 point on a share nine times in ten, but another choice of orbitals often changes a share by 10 to 60% of itself, and typically moves a centre by 0.1 eV, or by 0.3 for an early metal's d and 0.7 for a metal's p."}, "notes": ["Our DFT code projects the states on free atoms' orbitals, made orthogonal by Löwdin's method, and our own script averages over energy, so counts and shares are approximate.", "A shell's centre is the mean energy of the middle 80% of its filled states, over all its element's atoms, and its marks are the means around their 10% and 90% points. Its count includes its share of the bonds, so a formally empty shell has one too.", "Energies are from the Fermi level, and states are counted down to −17 eV. A shell may have gaps between its marks, so its centre is a mean and needn't be a level. Weight in a distant band can pull a mark far out, and the centre too.", "Densities of states are of both spins, and are converged to about 5%, except beside narrow peaks and in dips. Those at the Fermi level are averaged over about 0.1 eV, so beside a steep edge they take in its tail.", "The rest of the states lies in shells that aren't named, such as most elements' outer s, or in no orbital, as between the atoms. Most metals' empty p shells aren't projected on, so their neighbours' counts and shares take in part of that weight.", "The empty d shell of Sr is projected on for the shares, and not for the counts.", "The d shell of Sr is wide enough to take in part of the neighbours' states, so its weight at the Fermi level can be too high.", "These states are calculated without spin–orbit coupling, which would split Sn 5p."], "structure": {"cell": {"a": 13.159, "b": 4.554, "c": 13.644}, "sites": [["Sr", "4c", 0.0648, 0.25, 0.1204], ["Sr", "4c", 0.2016, 0.25, 0.7927], ["Sr", "4c", 0.3802, 0.25, 0.0502], ["Ga", "4c", 0.145, 0.25, 0.3456], ["Sn", "4c", 0.3035, 0.25, 0.4841], ["Sn", "4c", 0.4725, 0.25, 0.8185]], "relaxed_in": "r²SCAN", "starting_structure": "a calculated one from the Alexandria database"}, "values": {"filled_shells": {"Ga 4s": {"electrons_per_atom": 1.3, "centre_eV": -6.35, "lower_mark_eV": -8.6, "upper_mark_eV": -3.4}, "Ga 4p": {"electrons_per_atom": 2.6, "centre_eV": -2.38, "lower_mark_eV": -7.1, "upper_mark_eV": -0.3}, "Sn 5s": {"electrons_per_atom": 1.6, "centre_eV": -6.95, "lower_mark_eV": -8.5, "upper_mark_eV": -3.9}, "Sn 5p": {"electrons_per_atom": 3.7, "centre_eV": -1.55, "lower_mark_eV": -3.7, "upper_mark_eV": -0.5}}, "states_at_the_fermi_level_per_eV_per_atom": 0.52, "mean_states_per_eV_per_atom_in_ranges_from_the_fermi_level": {"−1.5 to 0 eV": 0.67, "−0.3 to 0 eV": 0.54, "0 to 0.3 eV": 0.45, "0 to 1.5 eV": 0.48}, "shares_at_the_fermi_level_percent": {"Sr 4d": 47, "Sn 5p": 32, "Ga 4p": 13, "Ga 4s": 1, "Sn 5s": 1, "the rest": 6}, "states_at_the_fermi_level_per_eV_per_atom_of_its_element": {"Sr 4d": 0.48, "Ga 4s": 0.041, "Ga 4p": 0.42, "Sn 5s": 0.01, "Sn 5p": 0.49}}, "ground_state": {"method": "r²SCAN", "program": "our DFT code", "energy_above_hull_meV_per_atom": 61, "magnetic_order": "none"}, "notes_on_the_results": {"notes": ["Within 1.5 eV of the Fermi level the density of states, per eV and atom and averaged over about 0.1 eV, is highest (0.97) at −1.10 eV. It stays above half of that from −1.78 to −0.73 eV, which reaches beyond those 1.5 eV. Within 1.5 eV of the Fermi level it is lowest (0.19) at +0.45 eV."]}, "run_times": {"this_property": ["Our DFT code, r²SCAN single point with density of states, 2 runs (24 atoms, 72 k-points, 375-point k-mesh for the density of states): 2.4 to 2.7 min each on 16 vCPUs (Intel Xeon).", "Of these, the runs added for the analysis of the shells (methods run: r²SCAN) used 43 vCPU-minutes.", "Of these, the runs added for the analysis of the Fermi level (methods run: r²SCAN) used 38 vCPU-minutes.", "A calculation may also rest on runs that weren't added for it."]}}